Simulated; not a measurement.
{"material": "amorphous Sc₀.₈Hf₀.₂O₀.₉₇N₀.₄₂ on 4H-SiC", "family": "amorphous insulators on GaN and silicon carbide", "design": {"channel": "4H-SiC", "host": "Sc", "guest": "Hf", "share": 0.2, "nitrogen": 0.3}, "what": "one periodic stack of amorphous Sc₀.₈Hf₀.₂O₀.₉₇N₀.₄₂ and 4H-SiC(0001), with two interfaces", "formula": "Hf9Sc36C120H24N22O51Si120", "method": "Quenched from the melt with the learned potential PET-MAD, and partly relaxed in r²SCAN with the channel's inner planes held. The barriers use this stack's line-up, HSE06 edges for the channel, and dielectric-dependent PBE0 edges for the vibrating glass. The channel is two mirrored halves, whose backs are capped with hydrogen and face each other across a gap.", "check_against_measurements": {"summary": "Barriers for holes were compared with 18 photoemission values from three groups, mostly of simple oxides on GaN. A change of insulator within one group's values was 0.63 eV off, against 1.03 eV for predicting no change, but among the metal oxides alone it was hardly better than predicting no change. Barriers for electrons failed the same check (1.6 eV off, no better than no change), and oxynitrides, the interface's own dipole and the other properties are unchecked.", "properties": {"barrier for holes": {"bar": "missed, with an error in a change of 0.63 eV, where 0.5 was allowed and predicting no change gives 1.03", "least_change_taken_as_resolved": "0.65 eV"}}, "failed": {"barrier for electrons": "an error in a change of 1.63 eV, against a bar of 0.50 and 1.60 for predicting no change"}}, "known_limit": "Against 12 measured cases on GaN and SiC, ten of this method's conduction edges were within about 0.8 eV, as often high as low. MgO's was about 3 eV too low, and that of an oxide of Al and Ti 1.5 eV too high. So a change in the barrier for electrons between insulators was no better than predicting none.", "caveats": ["By our own rule, a cell is partly crystallised if its cations' strongest Bragg peak is over half a perfect crystal's. Glassy ones have 0.15 to 0.4 of it, and some lie between.", "The hybrid's gaps of these glasses can miss those of real films by about 2 eV either way. Silica's is 9.9 eV against a measured 8.9 (Afanas'ev and Stesmans, 2000), and MgO's barriers on GaN are 2.3 eV for holes and 0.1 for electrons, against a measured 1.2 and 2.8 (Supardan and colleagues, 2019)."], "quench_ps": 13.8, "partly_crystallised": false, "strongest_bragg_peak_of_the_cations": 0.393, "barriers_ev": {"electrons": 0.063, "holes": 0.87}, "r2scan_gap_at_one_k_point_ev": 1.797, "largest_force_left_ev_angstrom": 0.056, "structure_from_learned_potential": {"lattice_angstrom": [[9.228, 5.328, 0.0], [-9.228, 5.328, 0.0], [0.0, 0.0, 46.159]], "sites_fractional": [["Si", 0.9984, 0.5041, 0.594], ["Si", 0.1647, 0.8338, 0.5934], ["Si", 0.9969, 0.0033, 0.5945], ["Si", 0.1645, 0.3351, 0.5937], ["Si", 0.3319, 0.669, 0.5942], ["Si", 0.3318, 0.1703, 0.5936], ["Si", 0.4971, 0.5012, 0.5933], ["Si", 0.6665, 0.8384, 0.5942], ["Si", 0.4982, 0.0014, 0.5929], ["Si", 0.6645, 0.3356, 0.5932], ["Si", 0.8312, 0.6703, 0.5934], ["Si", 0.833, 0.1709, 0.5947], ["C", 0.165, 0.668, 0.5798], ["C", 0.3314, 0.0022, 0.5804], ["C", 0.1645, 0.168, 0.5803], ["C", 0.3315, 0.5015, 0.5804], ["C", 0.4994, 0.8356, 0.5801], ["C", 0.4988, 0.3355, 0.5797], ["C", 0.6644, 0.6694, 0.5806], ["C", 0.8323, 0.0037, 0.5801], ["C", 0.6653, 0.1691, 0.5803], ["C", 0.831, 0.5029, 0.5802], ["C", 0.9983, 0.8363, 0.5807], ["C", 0.9992, 0.3371, 0.5805], ["Si", 0.1663, 0.6666, 0.5392], ["Si", 0.3329, 0.0003, 0.5392], ["Si", 0.166, 0.1666, 0.5393], ["Si", 0.3328, 0.5001, 0.5393], ["Si", 0.5001, 0.8338, 0.5392], ["Si", 0.4998, 0.3336, 0.539], ["Si", 0.6663, 0.6672, 0.5393], ["Si", 0.8332, 0.0008, 0.5394], ["Si", 0.6666, 0.1669, 0.5392], ["Si", 0.833, 0.5005, 0.5392], ["Si", 0.9996, 0.8339, 0.5393], ["Si", 0.0, 0.334, 0.5395], ["C", 0.1667, 0.5, 0.5256], ["C", 0.3333, 0.8333, 0.5256], ["C", 0.1667, 1.0, 0.5256], ["C", 0.3333, 0.3333, 0.5256], ["C", 0.5, 0.6667, 0.5256], ["C", 0.5, 0.1667, 0.5256], ["C", 0.6667, 0.5, 0.5256], ["C", 0.8333, 0.8333, 0.5256], ["C", 0.6667, 1.0, 0.5256], ["C", 0.8333, 0.3333, 0.5256], ["C", 0.0, 0.6667, 0.5256], ["C", 0.0, 0.1667, 0.5256], ["Si", 0.1667, 0.5, 0.4846], ["Si", 0.3333, 0.8333, 0.4846], ["Si", 0.1667, 1.0, 0.4846], ["Si", 0.3333, 0.3333, 0.4846], ["Si", 0.5, 0.6667, 0.4846], ["Si", 0.5, 0.1667, 0.4846], ["Si", 0.6667, 0.5, 0.4846], ["Si", 0.8333, 0.8333, 0.4846], ["Si", 0.6667, 1.0, 0.4846], ["Si", 0.8333, 0.3333, 0.4846], ["Si", 0.0, 0.6667, 0.4846], ["Si", 0.0, 0.1667, 0.4846], ["C", 0.1667, 0.6667, 0.4709], ["C", 0.3333, 0.0, 0.4709], ["C", 0.1667, 0.1667, 0.4709], ["C", 0.3333, 0.5, 0.4709], ["C", 0.5, 0.8333, 0.4709], ["C", 0.5, 0.3333, 0.4709], ["C", 0.6667, 0.6667, 0.4709], ["C", 0.8333, 0.0, 0.4709], ["C", 0.6667, 0.1667, 0.4709], ["C", 0.8333, 0.5, 0.4709], ["C", 0.0, 0.8333, 0.4709], ["C", 0.0, 0.3333, 0.4709], ["Si", 0.1667, 0.6667, 0.43], ["Si", 0.3333, 0.0, 0.43], ["Si", 0.1667, 0.1667, 0.43], ["Si", 0.3333, 0.5, 0.43], ["Si", 0.5, 0.8333, 0.43], ["Si", 0.5, 0.3333, 0.43], ["Si", 0.6667, 0.6667, 0.43], ["Si", 0.8333, 0.0, 0.43], ["Si", 0.6667, 0.1667, 0.43], ["Si", 0.8333, 0.5, 0.43], ["Si", 0.0, 0.8333, 0.43], ["Si", 0.0, 0.3333, 0.43], ["C", 1.0, 0.5, 0.4165], ["C", 0.1667, 0.8333, 0.4165], ["C", 0.0, 0.0, 0.4165], ["C", 0.1667, 0.3333, 0.4165], ["C", 0.3333, 0.6667, 0.4165], ["C", 0.3333, 0.1667, 0.4165], ["C", 0.5, 0.5, 0.4165], ["C", 0.6667, 0.8333, 0.4165], ["C", 0.5, 1.0, 0.4165], ["C", 0.6667, 0.3333, 0.4165], ["C", 0.8333, 0.6667, 0.4165], ["C", 0.8333, 0.1667, 0.4165], ["Si", 1.0, 0.5, 0.3755], ["Si", 0.1667, 0.8333, 0.3755], ["Si", 0.0, 0.0, 0.3755], ["Si", 0.1667, 0.3333, 0.3755], ["Si", 0.3333, 0.6667, 0.3755], ["Si", 0.3333, 0.1667, 0.3755], ["Si", 0.5, 0.5, 0.3755], ["Si", 0.6667, 0.8333, 0.3755], ["Si", 0.5, 1.0, 0.3755], ["Si", 0.6667, 0.3333, 0.3755], ["Si", 0.8333, 0.6667, 0.3755], ["Si", 0.8333, 0.1667, 0.3755], ["C", 0.1667, 0.6667, 0.3618], ["C", 0.3333, 0.0, 0.3618], ["C", 0.1667, 0.1667, 0.3618], ["C", 0.3333, 0.5, 0.3618], ["C", 0.5, 0.8333, 0.3618], ["C", 0.5, 0.3333, 0.3618], ["C", 0.6667, 0.6667, 0.3618], ["C", 0.8333, 0.0, 0.3618], ["C", 0.6667, 0.1667, 0.3618], ["C", 0.8333, 0.5, 0.3618], ["C", 0.0, 0.8333, 0.3618], ["C", 0.0, 0.3333, 0.3618], ["H", 0.1667, 0.6667, 0.3387], ["H", 0.3333, 0.0, 0.3387], ["H", 0.1667, 0.1667, 0.3387], ["H", 0.3333, 0.5, 0.3387], ["H", 0.5, 0.8333, 0.3387], ["H", 0.5, 0.3333, 0.3387], ["H", 0.6667, 0.6667, 0.3387], ["H", 0.8333, 0.0, 0.3387], ["H", 0.6667, 0.1667, 0.3387], ["H", 0.8333, 0.5, 0.3387], ["H", 0.0, 0.8333, 0.3387], ["H", 0.0, 0.3333, 0.3387], ["Si", 0.9968, 0.4956, 0.9993], ["Si", 0.1614, 0.829, 0.9985], ["Si", 0.9936, 0.9965, 0.0002], ["Si", 0.1627, 0.3322, 0.9985], ["Si", 0.3302, 0.6659, 0.999], ["Si", 0.3277, 0.1636, 0.9999], ["Si", 0.4945, 0.4964, 0.9983], ["Si", 0.6668, 0.8325, 0.9993], ["Si", 0.4992, 0.9996, 0.9991], ["Si", 0.6626, 0.3302, 0.9991], ["Si", 0.8316, 0.6648, 0.0039], ["Si", 0.832, 0.1648, 0.9993], ["C", 0.1639, 0.6644, 0.013], ["C", 0.3296, 0.9972, 0.0129], ["C", 0.1629, 0.165, 0.0136], ["C", 0.3315, 0.4999, 0.0128], ["C", 0.498, 0.8313, 0.0129], ["C", 0.4967, 0.3315, 0.0127], ["C", 0.6625, 0.6628, 0.013], ["C", 0.8295, 0.9982, 0.014], ["C", 0.6651, 0.1666, 0.0134], ["C", 0.8297, 0.496, 0.0133], ["C", 0.9981, 0.8314, 0.0143], ["C", 0.9975, 0.3313, 0.0135], ["Si", 0.1668, 0.6664, 0.0541], ["Si", 0.3326, 0.9993, 0.054], ["Si", 0.166, 0.1666, 0.0542], ["Si", 0.333, 0.5001, 0.0539], ["Si", 0.4996, 0.8331, 0.054], ["Si", 0.4991, 0.3327, 0.0541], ["Si", 0.6655, 0.6659, 0.0546], ["Si", 0.8326, 0.0001, 0.0544], ["Si", 0.6663, 0.1666, 0.0542], ["Si", 0.8327, 0.4989, 0.0547], ["Si", 0.0002, 0.8333, 0.055], ["Si", 0.9999, 0.3329, 0.0541], ["C", 0.1667, 0.5, 0.0681], ["C", 0.3333, 0.8333, 0.0681], ["C", 0.1667, 1.0, 0.0681], ["C", 0.3333, 0.3333, 0.0681], ["C", 0.5, 0.6667, 0.0681], ["C", 0.5, 0.1667, 0.0681], ["C", 0.6667, 0.5, 0.0681], ["C", 0.8333, 0.8333, 0.0681], ["C", 0.6667, 1.0, 0.0681], ["C", 0.8333, 0.3333, 0.0681], ["C", 0.0, 0.6667, 0.0681], ["C", 0.0, 0.1667, 0.0681], ["Si", 0.1667, 0.5, 0.1091], ["Si", 0.3333, 0.8333, 0.1091], ["Si", 0.1667, 1.0, 0.1091], ["Si", 0.3333, 0.3333, 0.1091], ["Si", 0.5, 0.6667, 0.1091], ["Si", 0.5, 0.1667, 0.1091], ["Si", 0.6667, 0.5, 0.1091], ["Si", 0.8333, 0.8333, 0.1091], ["Si", 0.6667, 1.0, 0.1091], ["Si", 0.8333, 0.3333, 0.1091], ["Si", 0.0, 0.6667, 0.1091], ["Si", 0.0, 0.1667, 0.1091], ["C", 0.1667, 0.6667, 0.1228], ["C", 0.3333, 0.0, 0.1228], ["C", 0.1667, 0.1667, 0.1228], ["C", 0.3333, 0.5, 0.1228], ["C", 0.5, 0.8333, 0.1228], ["C", 0.5, 0.3333, 0.1228], ["C", 0.6667, 0.6667, 0.1228], ["C", 0.8333, 0.0, 0.1228], ["C", 0.6667, 0.1667, 0.1228], ["C", 0.8333, 0.5, 0.1228], ["C", 0.0, 0.8333, 0.1228], ["C", 0.0, 0.3333, 0.1228], ["Si", 0.1667, 0.6667, 0.1637], ["Si", 0.3333, 0.0, 0.1637], ["Si", 0.1667, 0.1667, 0.1637], ["Si", 0.3333, 0.5, 0.1637], ["Si", 0.5, 0.8333, 0.1637], ["Si", 0.5, 0.3333, 0.1637], ["Si", 0.6667, 0.6667, 0.1637], ["Si", 0.8333, 0.0, 0.1637], ["Si", 0.6667, 0.1667, 0.1637], ["Si", 0.8333, 0.5, 0.1637], ["Si", 0.0, 0.8333, 0.1637], ["Si", 0.0, 0.3333, 0.1637], ["C", 1.0, 0.5, 0.1772], ["C", 0.1667, 0.8333, 0.1772], ["C", 0.0, 0.0, 0.1772], ["C", 0.1667, 0.3333, 0.1772], ["C", 0.3333, 0.6667, 0.1772], ["C", 0.3333, 0.1667, 0.1772], ["C", 0.5, 0.5, 0.1772], ["C", 0.6667, 0.8333, 0.1772], ["C", 0.5, 1.0, 0.1772], ["C", 0.6667, 0.3333, 0.1772], ["C", 0.8333, 0.6667, 0.1772], ["C", 0.8333, 0.1667, 0.1772], ["Si", 1.0, 0.5, 0.2182], ["Si", 0.1667, 0.8333, 0.2182], ["Si", 0.0, 0.0, 0.2182], ["Si", 0.1667, 0.3333, 0.2182], ["Si", 0.3333, 0.6667, 0.2182], ["Si", 0.3333, 0.1667, 0.2182], ["Si", 0.5, 0.5, 0.2182], ["Si", 0.6667, 0.8333, 0.2182], ["Si", 0.5, 1.0, 0.2182], ["Si", 0.6667, 0.3333, 0.2182], ["Si", 0.8333, 0.6667, 0.2182], ["Si", 0.8333, 0.1667, 0.2182], ["C", 0.1667, 0.6667, 0.2319], ["C", 0.3333, 0.0, 0.2319], ["C", 0.1667, 0.1667, 0.2319], ["C", 0.3333, 0.5, 0.2319], ["C", 0.5, 0.8333, 0.2319], ["C", 0.5, 0.3333, 0.2319], ["C", 0.6667, 0.6667, 0.2319], ["C", 0.8333, 0.0, 0.2319], ["C", 0.6667, 0.1667, 0.2319], ["C", 0.8333, 0.5, 0.2319], ["C", 0.0, 0.8333, 0.2319], ["C", 0.0, 0.3333, 0.2319], ["H", 0.1667, 0.6667, 0.255], ["H", 0.3333, 0.0, 0.255], ["H", 0.1667, 0.1667, 0.255], ["H", 0.3333, 0.5, 0.255], ["H", 0.5, 0.8333, 0.255], ["H", 0.5, 0.3333, 0.255], ["H", 0.6667, 0.6667, 0.255], ["H", 0.8333, 0.0, 0.255], ["H", 0.6667, 0.1667, 0.255], ["H", 0.8333, 0.5, 0.255], ["H", 0.0, 0.8333, 0.255], ["H", 0.0, 0.3333, 0.255], ["Hf", 0.06, 0.3568, 0.7764], ["O", 0.8603, 0.3326, 0.7856], ["Sc", 0.7924, 0.4593, 0.7635], ["Sc", 0.469, 0.9237, 0.7484], ["O", 0.9377, 0.5803, 0.7345], ["O", 0.8281, 0.5154, 0.6784], ["Sc", 0.8305, 0.8468, 0.6597], ["Sc", 0.5322, 0.3637, 0.9338], ["Sc", 0.8385, 0.3462, 0.6564], ["O", 0.6616, 0.1746, 0.679], ["O", 0.4537, 0.5795, 0.7939], ["O", 0.2757, 0.8168, 0.9091], ["O", 0.9777, 0.3395, 0.6887], ["N", 0.6898, 0.9986, 0.7457], ["Sc", 0.3215, 0.8167, 0.6555], ["N", 0.9842, 0.9849, 0.9639], ["Sc", 0.8027, 0.2476, 0.8257], ["O", 0.6392, 0.4927, 0.7413], ["O", 0.3339, 0.6773, 0.6289], ["O", 0.487, 0.4896, 0.9625], ["O", 0.1624, 0.8247, 0.6288], ["O", 0.9844, 0.5097, 0.6294], ["O", 0.1652, 0.3261, 0.6296], ["O", 0.9811, 0.6691, 0.912], ["O", 0.9732, 0.2025, 0.7394], ["O", 0.4758, 0.6739, 0.9103], ["Sc", 0.8855, 0.9865, 0.7273], ["N", 0.8305, 0.0157, 0.684], ["Sc", 0.1357, 0.151, 0.9441], ["O", 0.7978, 0.7876, 0.7478], ["O", 0.9876, 0.0056, 0.6301], ["Sc", 0.4829, 0.1569, 0.6555], ["O", 0.6586, 0.5113, 0.8986], ["Sc", 0.2645, 0.1358, 0.7665], ["O", 0.6942, 0.2845, 0.7361], ["Sc", 0.1466, 0.3996, 0.8598], ["Sc", 0.3337, 0.697, 0.8835], ["O", 0.4938, 0.4915, 0.6291], ["Sc", 0.6608, 0.8329, 0.7709], ["O", 0.8279, 0.1647, 0.9643], ["Sc", 0.0436, 0.093, 0.8215], ["N", 0.1388, 0.5112, 0.8104], ["O", 0.9613, 0.2141, 0.8373], ["Hf", 0.5136, 0.293, 0.723], ["N", 0.5049, 0.0031, 0.9622], ["Hf", 0.146, 0.8468, 0.8807], ["N", 0.4212, 0.8732, 0.7921], ["N", 0.5922, 0.994, 0.9061], ["O", 0.1585, 0.9768, 0.802], ["Hf", 0.4919, 0.6786, 0.6948], ["N", 0.169, 0.5102, 0.8989], ["O", 0.9205, 0.643, 0.792], ["Hf", 0.3449, 0.6729, 0.8151], ["Hf", 0.5583, 0.1204, 0.8813], ["Hf", 0.0199, 0.6139, 0.8255], ["N", 0.0823, 0.9932, 0.7412], ["Sc", 0.9744, 0.849, 0.7771], ["O", 0.1678, 0.2525, 0.7917], ["Sc", 0.3371, 0.9964, 0.9394], ["O", 0.6597, 0.3311, 0.963], ["O", 0.3603, 0.372, 0.9079], ["N", 0.491, 0.7195, 0.7371], ["O", 0.4914, 0.8496, 0.6794], ["N", 0.149, 0.8208, 0.9614], ["Hf", 0.1661, 0.9964, 0.7009], ["Sc", 0.363, 0.3689, 0.8164], ["Sc", 0.4045, 0.5182, 0.753], ["O", 0.1646, 0.1727, 0.6823], ["O", 0.9898, 0.4956, 0.9644], ["Sc", 0.2918, 0.1695, 0.8857], ["O", 0.327, 0.6667, 0.962], ["Sc", 0.8114, 0.6567, 0.7138], ["O", 0.6754, 0.8489, 0.6297], ["O", 0.2231, 0.2544, 0.8504], ["N", 0.6685, 0.666, 0.6834], ["Sc", 0.0712, 0.5352, 0.7124], ["O", 0.7455, 0.2981, 0.8975], ["N", 0.9802, 0.8276, 0.6864], ["O", 0.159, 0.6817, 0.6821], ["O", 0.328, 0.9974, 0.678], ["O", 0.8289, 0.6751, 0.6298], ["N", 0.4275, 0.2344, 0.8016], ["Sc", 0.3079, 0.4897, 0.9371], ["O", 0.872, 0.4373, 0.8455], ["Sc", 0.6591, 0.5112, 0.656], ["N", 0.4545, 0.1768, 0.9114], ["Sc", 0.5033, 0.5475, 0.8847], ["O", 0.3239, 0.1638, 0.9636], ["Sc", 0.8361, 0.5086, 0.8864], ["O", 0.8737, 0.9402, 0.7984], ["N", 0.1646, 0.3346, 0.9619], ["Sc", 0.0038, 0.6853, 0.6571], ["Sc", 0.7811, 0.1789, 0.7175], ["O", 0.6666, 0.8232, 0.9643], ["N", 0.8352, 0.1793, 0.6316], ["O", 0.494, 0.0013, 0.6292], ["O", 0.3201, 0.4786, 0.6872], ["Hf", 0.3888, 0.0391, 0.8179], ["Sc", 0.9836, 0.8286, 0.9405], ["O", 0.2308, 0.7385, 0.8466], ["Sc", 0.1675, 0.3097, 0.7159], ["N", 0.126, 0.9938, 0.9078], ["Sc", 0.5325, 0.8448, 0.9396], ["O", 0.3919, 0.0775, 0.7379], ["Sc", 0.6907, 0.1744, 0.9386], ["N", 0.3246, 0.0279, 0.8602], ["N", 0.3817, 0.5707, 0.8513], ["O", 0.3419, 0.1849, 0.6291], ["N", 0.1823, 0.4797, 0.7435], ["N", 0.3382, 0.3089, 0.7371], ["O", 0.598, 0.1176, 0.836], ["Sc", 0.1218, 0.6338, 0.9365], ["O", 0.6618, 0.3371, 0.6295], ["Sc", 0.3265, 0.3464, 0.6557], ["Sc", 0.6669, 0.0046, 0.6567], ["Sc", 0.9937, 0.1702, 0.6564], ["O", 0.9683, 0.7141, 0.8566], ["O", 0.496, 0.3283, 0.6796]]}, "structure_after_r2scan": {"lattice_angstrom": [[9.228, 5.328, 0.0], [-9.228, 5.328, 0.0], [0.0, 0.0, 46.159]], "sites_fractional": [["Si", 0.0002, 0.5031, 0.5938], ["Si", 0.1676, 0.8337, 0.5936], ["Si", 0.9989, 0.0027, 0.5946], ["Si", 0.1667, 0.3345, 0.5938], ["Si", 0.3338, 0.6678, 0.5943], ["Si", 0.3334, 0.1694, 0.5935], ["Si", 0.4994, 0.5007, 0.5933], ["Si", 0.6679, 0.8374, 0.5943], ["Si", 0.5002, 0.9999, 0.5929], ["Si", 0.6666, 0.3348, 0.593], ["Si", 0.8333, 0.6695, 0.5933], ["Si", 0.8346, 0.1694, 0.595], ["C", 0.1669, 0.6675, 0.58], ["C", 0.3336, 0.0017, 0.5805], ["C", 0.1662, 0.1674, 0.5804], ["C", 0.3333, 0.5008, 0.5805], ["C", 0.5008, 0.8344, 0.5802], ["C", 0.5005, 0.3349, 0.5798], ["C", 0.6663, 0.6689, 0.5807], ["C", 0.8338, 0.0025, 0.5802], ["C", 0.6668, 0.168, 0.5804], ["C", 0.8328, 0.5022, 0.5802], ["C", 0.0007, 0.8359, 0.5809], ["C", 0.0009, 0.3362, 0.5807], ["Si", 0.1666, 0.6664, 0.5393], ["Si", 0.3332, 0.0002, 0.5393], ["Si", 0.1662, 0.1665, 0.5394], ["Si", 0.333, 0.5, 0.5394], ["Si", 0.5003, 0.8335, 0.5393], ["Si", 0.5, 0.3335, 0.539], ["Si", 0.6665, 0.6671, 0.5394], ["Si", 0.8334, 0.0006, 0.5395], ["Si", 0.6668, 0.1667, 0.5393], ["Si", 0.8331, 0.5004, 0.5392], ["Si", 0.0, 0.8338, 0.5395], ["Si", 0.0002, 0.3337, 0.5395], ["C", 0.1667, 0.5, 0.5256], ["C", 0.3333, 0.8333, 0.5256], ["C", 0.1667, 1.0, 0.5256], ["C", 0.3333, 0.3333, 0.5256], ["C", 0.5, 0.6667, 0.5256], ["C", 0.5, 0.1667, 0.5256], ["C", 0.6667, 0.5, 0.5256], ["C", 0.8333, 0.8333, 0.5256], ["C", 0.6667, 1.0, 0.5256], ["C", 0.8333, 0.3333, 0.5256], ["C", 0.0, 0.6667, 0.5256], ["C", 0.0, 0.1667, 0.5256], ["Si", 0.1667, 0.5, 0.4846], ["Si", 0.3333, 0.8333, 0.4846], ["Si", 0.1667, 1.0, 0.4846], ["Si", 0.3333, 0.3333, 0.4846], ["Si", 0.5, 0.6667, 0.4846], ["Si", 0.5, 0.1667, 0.4846], ["Si", 0.6667, 0.5, 0.4846], ["Si", 0.8333, 0.8333, 0.4846], ["Si", 0.6667, 1.0, 0.4846], ["Si", 0.8333, 0.3333, 0.4846], ["Si", 0.0, 0.6667, 0.4846], ["Si", 0.0, 0.1667, 0.4846], ["C", 0.1667, 0.6667, 0.4709], ["C", 0.3333, 0.0, 0.4709], ["C", 0.1667, 0.1667, 0.4709], ["C", 0.3333, 0.5, 0.4709], ["C", 0.5, 0.8333, 0.4709], ["C", 0.5, 0.3333, 0.4709], ["C", 0.6667, 0.6667, 0.4709], ["C", 0.8333, 0.0, 0.4709], ["C", 0.6667, 0.1667, 0.4709], ["C", 0.8333, 0.5, 0.4709], ["C", 0.0, 0.8333, 0.4709], ["C", 0.0, 0.3333, 0.4709], ["Si", 0.1667, 0.6667, 0.43], ["Si", 0.3333, 0.0, 0.43], ["Si", 0.1667, 0.1667, 0.43], ["Si", 0.3333, 0.5, 0.43], ["Si", 0.5, 0.8333, 0.43], ["Si", 0.5, 0.3333, 0.43], ["Si", 0.6667, 0.6667, 0.43], ["Si", 0.8333, 0.0, 0.43], ["Si", 0.6667, 0.1667, 0.43], ["Si", 0.8333, 0.5, 0.43], ["Si", 0.0, 0.8333, 0.43], ["Si", 0.0, 0.3333, 0.43], ["C", 1.0, 0.5, 0.4165], ["C", 0.1667, 0.8333, 0.4165], ["C", 0.0, 0.0, 0.4165], ["C", 0.1667, 0.3333, 0.4165], ["C", 0.3333, 0.6667, 0.4165], ["C", 0.3333, 0.1667, 0.4165], ["C", 0.5, 0.5, 0.4165], ["C", 0.6667, 0.8333, 0.4165], ["C", 0.5, 1.0, 0.4165], ["C", 0.6667, 0.3333, 0.4165], ["C", 0.8333, 0.6667, 0.4165], ["C", 0.8333, 0.1667, 0.4165], ["Si", 1.0, 0.5, 0.3755], ["Si", 0.1667, 0.8333, 0.3755], ["Si", 0.0, 0.0, 0.3755], ["Si", 0.1667, 0.3333, 0.3755], ["Si", 0.3333, 0.6667, 0.3755], ["Si", 0.3333, 0.1667, 0.3755], ["Si", 0.5, 0.5, 0.3755], ["Si", 0.6667, 0.8333, 0.3755], ["Si", 0.5, 1.0, 0.3755], ["Si", 0.6667, 0.3333, 0.3755], ["Si", 0.8333, 0.6667, 0.3755], ["Si", 0.8333, 0.1667, 0.3755], ["C", 0.1667, 0.6667, 0.3618], ["C", 0.3333, 0.0, 0.3618], ["C", 0.1667, 0.1667, 0.3618], ["C", 0.3333, 0.5, 0.3618], ["C", 0.5, 0.8333, 0.3618], ["C", 0.5, 0.3333, 0.3618], ["C", 0.6667, 0.6667, 0.3618], ["C", 0.8333, 0.0, 0.3618], ["C", 0.6667, 0.1667, 0.3618], ["C", 0.8333, 0.5, 0.3618], ["C", 0.0, 0.8333, 0.3618], ["C", 0.0, 0.3333, 0.3618], ["H", 0.1667, 0.6667, 0.3387], ["H", 0.3333, 0.0, 0.3387], ["H", 0.1667, 0.1667, 0.3387], ["H", 0.3333, 0.5, 0.3387], ["H", 0.5, 0.8333, 0.3387], ["H", 0.5, 0.3333, 0.3387], ["H", 0.6667, 0.6667, 0.3387], ["H", 0.8333, 0.0, 0.3387], ["H", 0.6667, 0.1667, 0.3387], ["H", 0.8333, 0.5, 0.3387], ["H", 0.0, 0.8333, 0.3387], ["H", 0.0, 0.3333, 0.3387], ["Si", 0.0001, 0.4964, 0.9993], ["Si", 0.165, 0.8286, 0.9982], ["Si", 0.9961, 0.9975, 0.9991], ["Si", 0.1649, 0.3319, 0.9984], ["Si", 0.333, 0.6652, 0.9991], ["Si", 0.331, 0.164, 0.9997], ["Si", 0.4969, 0.4952, 0.9986], ["Si", 0.669, 0.8334, 0.9995], ["Si", 0.5025, 0.9991, 0.9988], ["Si", 0.6646, 0.3292, 0.9995], ["Si", 0.8324, 0.6642, 0.0082], ["Si", 0.8348, 0.1654, 0.9996], ["C", 0.1665, 0.6644, 0.013], ["C", 0.3321, 0.9973, 0.0126], ["C", 0.1653, 0.1646, 0.0132], ["C", 0.3338, 0.4995, 0.0128], ["C", 0.4999, 0.8308, 0.013], ["C", 0.499, 0.3311, 0.0129], ["C", 0.664, 0.6628, 0.0133], ["C", 0.8325, 0.9983, 0.0138], ["C", 0.6674, 0.1662, 0.0136], ["C", 0.832, 0.4963, 0.0133], ["C", 0.0002, 0.8316, 0.0137], ["C", 1.0, 0.3322, 0.0135], ["Si", 0.1675, 0.6663, 0.054], ["Si", 0.3332, 0.9992, 0.0538], ["Si", 0.1661, 0.1666, 0.054], ["Si", 0.333, 0.4996, 0.0539], ["Si", 0.4998, 0.8332, 0.054], ["Si", 0.4991, 0.3323, 0.0541], ["Si", 0.6652, 0.6659, 0.0551], ["Si", 0.8333, 0.0004, 0.0543], ["Si", 0.6663, 0.1662, 0.0542], ["Si", 0.8331, 0.4985, 0.0552], ["Si", 0.0009, 0.8338, 0.0552], ["Si", 0.0006, 0.3332, 0.0541], ["C", 0.1667, 0.5, 0.0681], ["C", 0.3333, 0.8333, 0.0681], ["C", 0.1667, 1.0, 0.0681], ["C", 0.3333, 0.3333, 0.0681], ["C", 0.5, 0.6667, 0.0681], ["C", 0.5, 0.1667, 0.0681], ["C", 0.6667, 0.5, 0.0681], ["C", 0.8333, 0.8333, 0.0681], ["C", 0.6667, 1.0, 0.0681], ["C", 0.8333, 0.3333, 0.0681], ["C", 0.0, 0.6667, 0.0681], ["C", 0.0, 0.1667, 0.0681], ["Si", 0.1667, 0.5, 0.1091], ["Si", 0.3333, 0.8333, 0.1091], ["Si", 0.1667, 1.0, 0.1091], ["Si", 0.3333, 0.3333, 0.1091], ["Si", 0.5, 0.6667, 0.1091], ["Si", 0.5, 0.1667, 0.1091], ["Si", 0.6667, 0.5, 0.1091], ["Si", 0.8333, 0.8333, 0.1091], ["Si", 0.6667, 1.0, 0.1091], ["Si", 0.8333, 0.3333, 0.1091], ["Si", 0.0, 0.6667, 0.1091], ["Si", 0.0, 0.1667, 0.1091], ["C", 0.1667, 0.6667, 0.1228], ["C", 0.3333, 0.0, 0.1228], ["C", 0.1667, 0.1667, 0.1228], ["C", 0.3333, 0.5, 0.1228], ["C", 0.5, 0.8333, 0.1228], ["C", 0.5, 0.3333, 0.1228], ["C", 0.6667, 0.6667, 0.1228], ["C", 0.8333, 0.0, 0.1228], ["C", 0.6667, 0.1667, 0.1228], ["C", 0.8333, 0.5, 0.1228], ["C", 0.0, 0.8333, 0.1228], ["C", 0.0, 0.3333, 0.1228], ["Si", 0.1667, 0.6667, 0.1637], ["Si", 0.3333, 0.0, 0.1637], ["Si", 0.1667, 0.1667, 0.1637], ["Si", 0.3333, 0.5, 0.1637], ["Si", 0.5, 0.8333, 0.1637], ["Si", 0.5, 0.3333, 0.1637], ["Si", 0.6667, 0.6667, 0.1637], ["Si", 0.8333, 0.0, 0.1637], ["Si", 0.6667, 0.1667, 0.1637], ["Si", 0.8333, 0.5, 0.1637], ["Si", 0.0, 0.8333, 0.1637], ["Si", 0.0, 0.3333, 0.1637], ["C", 1.0, 0.5, 0.1772], ["C", 0.1667, 0.8333, 0.1772], ["C", 0.0, 0.0, 0.1772], ["C", 0.1667, 0.3333, 0.1772], ["C", 0.3333, 0.6667, 0.1772], ["C", 0.3333, 0.1667, 0.1772], ["C", 0.5, 0.5, 0.1772], ["C", 0.6667, 0.8333, 0.1772], ["C", 0.5, 1.0, 0.1772], ["C", 0.6667, 0.3333, 0.1772], ["C", 0.8333, 0.6667, 0.1772], ["C", 0.8333, 0.1667, 0.1772], ["Si", 1.0, 0.5, 0.2182], ["Si", 0.1667, 0.8333, 0.2182], ["Si", 0.0, 0.0, 0.2182], ["Si", 0.1667, 0.3333, 0.2182], ["Si", 0.3333, 0.6667, 0.2182], ["Si", 0.3333, 0.1667, 0.2182], ["Si", 0.5, 0.5, 0.2182], ["Si", 0.6667, 0.8333, 0.2182], ["Si", 0.5, 1.0, 0.2182], ["Si", 0.6667, 0.3333, 0.2182], ["Si", 0.8333, 0.6667, 0.2182], ["Si", 0.8333, 0.1667, 0.2182], ["C", 0.1667, 0.6667, 0.2319], ["C", 0.3333, 0.0, 0.2319], ["C", 0.1667, 0.1667, 0.2319], ["C", 0.3333, 0.5, 0.2319], ["C", 0.5, 0.8333, 0.2319], ["C", 0.5, 0.3333, 0.2319], ["C", 0.6667, 0.6667, 0.2319], ["C", 0.8333, 0.0, 0.2319], ["C", 0.6667, 0.1667, 0.2319], ["C", 0.8333, 0.5, 0.2319], ["C", 0.0, 0.8333, 0.2319], ["C", 0.0, 0.3333, 0.2319], ["H", 0.1667, 0.6667, 0.255], ["H", 0.3333, 0.0, 0.255], ["H", 0.1667, 0.1667, 0.255], ["H", 0.3333, 0.5, 0.255], ["H", 0.5, 0.8333, 0.255], ["H", 0.5, 0.3333, 0.255], ["H", 0.6667, 0.6667, 0.255], ["H", 0.8333, 0.0, 0.255], ["H", 0.6667, 0.1667, 0.255], ["H", 0.8333, 0.5, 0.255], ["H", 0.0, 0.8333, 0.255], ["H", 0.0, 0.3333, 0.255], ["Hf", 0.0827, 0.3513, 0.7759], ["O", 0.8862, 0.3316, 0.7856], ["Sc", 0.8273, 0.4633, 0.7631], ["Sc", 0.4961, 0.9132, 0.7493], ["O", 0.9651, 0.5998, 0.7347], ["O", 0.835, 0.5147, 0.6786], ["Sc", 0.8337, 0.8456, 0.6588], ["Sc", 0.54, 0.3603, 0.9343], ["Sc", 0.8408, 0.3436, 0.6563], ["O", 0.6632, 0.1739, 0.6801], ["O", 0.4815, 0.5633, 0.7953], ["O", 0.2958, 0.8144, 0.9096], ["O", 0.9803, 0.3331, 0.6873], ["N", 0.7186, 0.9959, 0.7468], ["Sc", 0.329, 0.8134, 0.656], ["N", 0.9952, 0.9848, 0.9627], ["Sc", 0.8255, 0.2432, 0.8252], ["O", 0.6652, 0.4851, 0.7416], ["O", 0.3367, 0.6747, 0.6291], ["O", 0.4959, 0.4905, 0.9629], ["O", 0.1697, 0.8267, 0.6292], ["O", 0.9868, 0.5077, 0.6294], ["O", 0.1692, 0.3256, 0.6297], ["O", 0.9972, 0.6702, 0.9114], ["O", 0.0001, 0.1936, 0.7384], ["O", 0.4879, 0.6691, 0.9108], ["Sc", 0.9098, 0.9815, 0.7263], ["N", 0.8354, 0.0145, 0.6844], ["Sc", 0.1466, 0.1554, 0.9429], ["O", 0.8232, 0.7843, 0.7478], ["O", 0.9913, 0.0058, 0.6303], ["Sc", 0.4891, 0.1573, 0.6542], ["O", 0.6731, 0.5063, 0.8985], ["Sc", 0.2989, 0.1321, 0.7652], ["O", 0.742, 0.2986, 0.7337], ["Sc", 0.1635, 0.3952, 0.858], ["Sc", 0.3479, 0.6902, 0.8828], ["O", 0.4986, 0.4913, 0.6292], ["Sc", 0.6992, 0.8419, 0.7732], ["O", 0.8351, 0.1659, 0.9648], ["Sc", 0.072, 0.0875, 0.82], ["N", 0.1643, 0.5009, 0.8115], ["O", 0.9807, 0.2022, 0.8349], ["Hf", 0.5484, 0.2797, 0.7207], ["N", 0.5111, 0.0018, 0.962], ["Hf", 0.169, 0.8426, 0.8799], ["N", 0.4556, 0.8684, 0.7932], ["N", 0.6209, 0.9972, 0.9067], ["O", 0.1894, 0.9675, 0.8004], ["Hf", 0.5007, 0.6755, 0.6968], ["N", 0.1815, 0.5061, 0.8981], ["O", 0.946, 0.6369, 0.7924], ["Hf", 0.3726, 0.6617, 0.814], ["Hf", 0.58, 0.1175, 0.8815], ["Hf", 0.0471, 0.6089, 0.8255], ["N", 0.1142, 0.9882, 0.7397], ["Sc", 0.006, 0.841, 0.7749], ["O", 0.1937, 0.2438, 0.7903], ["Sc", 0.3436, 0.9965, 0.9397], ["O", 0.6669, 0.332, 0.9636], ["O", 0.3676, 0.3629, 0.909], ["N", 0.5146, 0.706, 0.7396], ["O", 0.4969, 0.8463, 0.6819], ["N", 0.1538, 0.8198, 0.9611], ["Hf", 0.1736, 0.9955, 0.6977], ["Sc", 0.3834, 0.3585, 0.8163], ["Sc", 0.4967, 0.5169, 0.7541], ["O", 0.1711, 0.176, 0.6828], ["O", 0.9932, 0.4983, 0.9644], ["Sc", 0.312, 0.1666, 0.885], ["O", 0.331, 0.664, 0.9622], ["Sc", 0.8288, 0.6562, 0.7128], ["O", 0.6763, 0.8476, 0.6299], ["O", 0.2418, 0.2485, 0.8501], ["N", 0.6751, 0.6629, 0.6841], ["Sc", 0.0748, 0.5282, 0.7112], ["O", 0.7624, 0.2978, 0.8978], ["N", 0.9841, 0.8283, 0.6854], ["O", 0.1635, 0.682, 0.6817], ["O", 0.3432, 0.0001, 0.679], ["O", 0.8322, 0.6735, 0.6298], ["N", 0.4533, 0.228, 0.802], ["Sc", 0.3201, 0.4896, 0.9373], ["O", 0.9029, 0.4319, 0.8464], ["Sc", 0.6634, 0.5102, 0.6559], ["N", 0.4738, 0.1737, 0.912], ["Sc", 0.5158, 0.541, 0.8855], ["O", 0.3312, 0.1654, 0.9633], ["Sc", 0.8538, 0.505, 0.886], ["O", 0.9045, 0.9329, 0.7973], ["N", 0.1713, 0.334, 0.9618], ["Sc", 0.0095, 0.6826, 0.6559], ["Sc", 0.8074, 0.172, 0.7163], ["O", 0.6697, 0.8207, 0.9648], ["N", 0.8364, 0.1759, 0.632], ["O", 0.4984, 0.9978, 0.6294], ["O", 0.3314, 0.4781, 0.6872], ["Hf", 0.4122, 0.0306, 0.8178], ["Sc", 0.9977, 0.8332, 0.9376], ["O", 0.2541, 0.7359, 0.8459], ["Sc", 0.2053, 0.322, 0.7178], ["N", 0.1472, 0.992, 0.9074], ["Sc", 0.5404, 0.8447, 0.9389], ["O", 0.4414, 0.0826, 0.7405], ["Sc", 0.7003, 0.1757, 0.9388], ["N", 0.3458, 0.0236, 0.86], ["N", 0.4002, 0.5659, 0.8517], ["O", 0.3435, 0.182, 0.6292], ["N", 0.1808, 0.4773, 0.7426], ["N", 0.3773, 0.3089, 0.7364], ["O", 0.6216, 0.1159, 0.8369], ["Sc", 0.1338, 0.6331, 0.937], ["O", 0.666, 0.3356, 0.6295], ["Sc", 0.3322, 0.3459, 0.6552], ["Sc", 0.6692, 0.0016, 0.6573], ["Sc", 0.9998, 0.1735, 0.6569], ["O", 0.9926, 0.7105, 0.8559], ["O", 0.5055, 0.3262, 0.6789]]}, "definitions": "The barrier for holes is the channel's valence edge less the insulator's, and that for electrons is the insulator's conduction edge less the channel's. By our own rule, the glass's valence edge passes over one filled level for every 20 anions, which in oxides usually puts it 0.2 to 0.7 eV under the highest, and with nitrogen can put it further. Its conduction edge passes over up to as many empty levels that are spread over fewer than ten atoms.", "run_times": ["r²SCAN and HSE06 on the channel's crystal (8 atoms): 8 s on 16 vCPUs (Intel Xeon).", "melt, quench and vibrations of the glass with PET-MAD, 6 runs (108 atoms): 2,408 to 2,634 s each on 4 vCPUs (AMD EPYC).", "r²SCAN relaxation of the glass in the DFT code, 6 runs (108 atoms): 141 to 723 s each on 16 vCPUs (AMD EPYC, Intel Xeon).", "levels of the glass in the DFT code, once with HSE06 and twice with dielectric-dependent PBE0, 6 runs (108 atoms): 315 to 1,422 s each on 16 vCPUs (AMD EPYC, Intel Xeon).", "melt and quench of the insulator on the channel with PET-MAD, 10 runs (286 atoms): 1,500 to 2,604 s each on 16 vCPUs (AMD EPYC).", "r²SCAN relaxation of the stack in the DFT code, 10 runs (382 atoms): 247 to 513 s each on 16 vCPUs (AMD EPYC, Intel Xeon)."]}